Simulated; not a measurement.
{"series": "Si(CH3)3(OC(CF3)(CHC(CF3)(O)))*, on the clean faces of conductors", "what_changes": "the face", "about": "These values are gathered from the members' own records, and the series may have further members that aren't given here. A pair of members is compared in the methods that have both. The methods disagree on it if two put it in opposite orders, each by more than any stated margin, and it's otherwise too close to tell if one is within that margin. Signs are counted likewise. A percentage is null where the mean size is within the margin. Agreement between methods doesn't show that they're right.", "quantities": [{"quantity": "the energy of Si(CH3)3(OC(CF3)(CHC(CF3)(O)))(g) → Si(CH3)3(OC(CF3)(CHC(CF3)(O)))*, in eV", "methods_and_checks": ["Plane-wave PAW DFT. rev-vdW-DF2 made the structures and vibrations, from starts that learned potentials proposed, and r²SCAN+rVV10, optB88-vdW and RPBE are single points on those structures. optB88-vdW is close kin to rev-vdW-DF2, so their agreement shows little, and RPBE has no dispersion, so it binds large fragments too weakly. A star marks what is adsorbed. Each fragment is alone in its cell on a clean face, where a film that grows is crowded and rough. Energies are electronic, with no zero-point energy unless they say so. Against 9 binding energies of H, O and small molecules on Ru, Rh and Ir, derived from measurements, the mean absolute error was 0.33 eV (29% of the mean size) in rev-vdW-DF2, 0.49 (43%) in r²SCAN+rVV10, 0.33 (29%) in optB88-vdW and 0.29 (25%) in RPBE. In rev-vdW-DF2, all of them were too strong. RPBE's error is mostly that of NH₃ and two alkanes, which it binds too weakly or not at all. In rev-vdW-DF2, 7 differences between them of over 0.2 eV (0.61 on average) were 25% off, and 100% had the right sign. So rev-vdW-DF2 missed our pass mark (0.2 eV and 25%, with differences under 50% off and 85% right in sign). Trends between faces are barely tested. No measured case had a halogen, a precursor or a large ligand, or was on Mo or a compound."], "members": [{"member": "Cu(111)", "rev-vdW-DF2": -0.79, "r²SCAN+rVV10": -1.55, "optB88-vdW": -1.01, "RPBE": 1.7}, {"member": "Ir(111)", "rev-vdW-DF2": -2.08, "r²SCAN+rVV10": -2.81, "optB88-vdW": -2.15, "RPBE": 0.73}, {"member": "Ru(0001)", "rev-vdW-DF2": -2.79, "r²SCAN+rVV10": -3.53, "optB88-vdW": -2.83, "RPBE": 0.2}], "agreement": {"margin": 0.05, "all methods but RPBE": {"on_each_member's_sign": {"agree": 3, "disagree": 0}, "on_each_pair's_order": {"agree": 3, "disagree": 0}}, "all methods": {"on_each_member's_sign": {"agree": 0, "disagree": 3}, "on_each_pair's_order": {"agree": 3, "disagree": 0}}, "r²SCAN+rVV10 against rev-vdW-DF2": {"on_each_member's_sign": {"agree": 3, "disagree": 0}, "on_each_pair's_order": {"agree": 3, "disagree": 0}, "mean_difference": -0.743, "mean_absolute_difference_as_percent_of_the_mean_size": 39.4, "mean_absolute_difference_in_changes_between_members_as_percent_of_their_mean_size": 1.5}, "optB88-vdW against rev-vdW-DF2": {"on_each_member's_sign": {"agree": 3, "disagree": 0}, "on_each_pair's_order": {"agree": 3, "disagree": 0}, "mean_difference": -0.11, "mean_absolute_difference_as_percent_of_the_mean_size": 5.8, "mean_absolute_difference_in_changes_between_members_as_percent_of_their_mean_size": 9.0}, "RPBE against rev-vdW-DF2": {"on_each_member's_sign": {"agree": 0, "disagree": 3}, "on_each_pair's_order": {"agree": 3, "disagree": 0}, "mean_difference": 2.76, "mean_absolute_difference_as_percent_of_the_mean_size": 146.5, "mean_absolute_difference_in_changes_between_members_as_percent_of_their_mean_size": 25.0}}}]}